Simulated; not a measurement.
{"formula": "Cr5Ge3C", "space_group": "P6_3/mcm", "property": "relaxed structure and formation energy", "method": {"name": "r²SCAN", "program": "dft", "known_error": "On magnetic metals in our tests, it missed measured formation enthalpies by 0.08 eV per atom and volumes by 2% on average. Its competing phases and elements may have used one too. Put on one zero, their energies agreed within 0.13 meV per atom in nine of ten, but about one magnetic run in fifty ended in another state."}, "notes": ["A learned potential took the relaxation's first steps, and DFT finished it. No distortion of lower symmetry was looked for, except any that an order of spins or orbitals brings, so the crystal may be unstable against one.", "The hull is built from a list of measured and predicted phases of these elements, in the same method. Most of those were relaxed by a learned potential and then loosely by DFT, which in a few left the potential's cell as it was.", "In our tests the cohesive energies of 22 transition metals missed by 0.4 eV per atom on average, and a compound carries its elements' errors in proportion.", "The states at the Fermi level are averaged over about 0.1 eV.", "A label such as Cr1 counts that element's sites, in the structure's order.", "Our list of phases has no other structure of this formula, so none was compared.", "r²SCAN puts the magnetic metals Cr, Fe and Co too low in energy beside many of their compounds, so one that has been made can seem unstable, most of all where that element is among its competing phases. In our tests, the formation energies of CoSb, Co₂P, Zr₂Co, HfCo₂, FeGe, FeSi and Cr₃Si lay about 0.1 to 0.2 eV per atom above measured ones, but those of Pt's alloys with Cr or Fe (CrPt₃, FePt, FePt₃ and Fe₃Pt) lay about as far below.", "A non-collinear magnetic order, of which none was calculated, may be lower.", "r²SCAN can give a metal moments that are too large, or that the real one lacks, and can choose the wrong order.", "r²SCAN's large moments on Cr made several metals' volumes over 5% too large in our tests."], "caution": "Some of these results are doubtful; see the notes after them.", "structure": {"cell": {"a": 7.249, "c": 5.15}, "sites": [["Cr", "4d", "1/3", "2/3", 0], ["Cr", "6g", 0.2203, 0, 0.25], ["Ge", "6g", 0.5952, 0, 0.25], ["C", "2b", 0, 0, 0]], "relaxed_in": "r²SCAN", "before_relaxation": {"source": "a calculated one from the Materials Cloud three-dimensional crystals database, as copied in the data set Massive Atomic Diversity", "space_group": "P6_3/mcm", "cell": {"a": 7.003, "c": 4.908}, "sites": [["Cr", "4d", "1/3", "2/3", 0], ["Cr", "6g", 0.2226, 0, 0.25], ["Ge", "6g", 0.595, 0, 0.25], ["C", "2b", 0, 0, 0]]}}, "values": {"formation_energy_eV_per_atom": 0.035, "energy_above_hull_meV_per_atom": 61, "cohesive_energy_eV_per_atom": 4.04, "band_gap_eV": 0.0, "states_at_fermi_level_per_eV_per_atom": 0.6, "unenhanced_sommerfeld_coefficient_mJ_per_K2_per_mol_of_atoms": 1.4, "density_g_per_cm3": 6.94, "volume_Å3_per_atom": 13.02, "magnetic_order": "ferrimagnetic", "kind_of_order_is_decided_in_this_method": true, "net_moment_μB_per_formula_unit": 8.97, "dimensions_of_bonding": 3, "is_polar": false, "nearest_neighbours_Å": {"Cr–C": 2.05, "Cr–Ge": 2.54}, "neighbours": {"Cr1": "6 Ge at 2.55 Å and 2 Cr at 2.57 Å", "Cr2": "2 C at 2.05 Å (78° apart), 5 Ge (2 at 2.54, 1 at 2.72 and 2 at 2.90 Å) and 6 Cr (2 at 2.77 and 4 at 3.03 Å)", "Ge": "9 Cr at 2.54 to 2.90 Å and 2 Ge at 2.92 Å", "C": "6 Cr at 2.05 Å [CCr₆ octahedron, angles 85 to 95°]"}, "lowest_mixture_of_other_formulas": [{"formula": "Cr3GeC", "space_group": "Cmcm", "share_of_atoms": 0.556, "formation_energy_eV_per_atom": -0.04, "structure_is_from": "the Materials Project"}, {"formula": "Cr5Ge3", "space_group": "I4/mcm", "share_of_atoms": 0.356, "formation_energy_eV_per_atom": -0.012, "structure_is_from": "the Materials Project"}, {"formula": "Ge", "share_of_atoms": 0.089}], "energy_above_that_mixture_meV_per_atom": 61}, "notes_on_the_results": {"notes": ["The formation energy is relative to antiferromagnetic bcc Cr, diamond Ge and graphite.", "In its magnetic order, a distortion shifts atoms by up to 0.02 Å, which is averaged out in the structure that is given."]}, "run_times": {"relaxation_and_ground_state": ["r²SCAN single point, 2 runs (18 atoms): 14 s (288 k-points, light settings) and 18 s (80 k-points, spin-polarised) on 4 vCPUs (AMD EPYC).", "r²SCAN single point, 22 runs (18 atoms, spin-polarised): from 10 s (216 k-points, light settings) to 60 s (288 k-points, light settings) on 16 vCPUs (AMD EPYC), summing to 8.3 min.", "r²SCAN relaxation, 8 runs (18 atoms, spin-polarised): from 18 s (175 k-points, 7 steps) to 3.1 min (216 k-points, 14 steps) on 16 vCPUs (AMD EPYC), summing to 10 min.", "r²SCAN single point, 4 runs (18 atoms, 288 k-points, spin-polarised, light settings): 42 s to 3.3 min each on 16 vCPUs (AMD EPYC), summing to 7.5 min.", "r²SCAN single point (18 atoms, 80 k-points, spin-polarised): 72 s on 4 vCPUs (AMD EPYC).", "r²SCAN single point with band energies (18 atoms, 490 k-points, bands at 144 k-points, spin-polarised): 37 s on 16 vCPUs (AMD EPYC).", "Together these used 7.2 vCPU-hours."]}}